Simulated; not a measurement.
{"subject": "Diffusion of one Co adatom on Ru(0001) under 1.5% of biaxial tension", "series": ["Adatoms on Ru(0001) under 1.5% of biaxial tension, in which the adatom changes", "Co adatoms on Ru(0001), under strain, in which the biaxial strain changes"], "substrate": "The cell has Ru₆₄ and one adatom, in 10.95 × 10.95 Å at 60°, and is 21.9 Å high. It was cut from the hcp crystal (a = 2.697 Å in r²SCAN+rVV10, and r²SCAN+rVV10's c/a of 1.577), with close-packed rows along x, and its lowest 32 atoms are held. The clean slab was relaxed in each semilocal method, also from one random shake, which found nothing lower by over 0.02 eV. No other reconstruction was tried, whatever the real face does.", "method": {"r²SCAN+rVV10": "Plane-wave PAW in the DFT code, with a cutoff of 510 eV (the middle of a smooth one), 3 × 3 k-points centred on Γ, Gaussian smearing of 0.15 eV extrapolated to zero, and a dipole correction. Spin is collinear, with a free moment. Each site and saddle is converged to 0.03 eV/Å on DFT's own forces, and each saddle's DFT curvature along its path is negative or nearly zero, unless a doubt says otherwise. Forces had an SCF tolerance of 1e-6 eV an atom, which is looser than the default. Each energy had the default, and the program's search for lower electronic states.", "PBEsol": "Converged in the same way at its own lattice constant (-0.2%), with a cutoff of 420 eV. Its points began at r²SCAN+rVV10's, and it had no search of its own for other sites or paths.", "RPBE": "Converged in the same way at its own lattice constant (+1.4%), with a cutoff of 420 eV. Its points began at r²SCAN+rVV10's, and it had no search of its own for other sites or paths.", "search": "The learned potential PET-OMat-S v1.0.0, corrected to this case's 12 r²SCAN+rVV10 points, proposed the structures. From 6 unlike places it found 2 sites and traced 2 paths between sites, and 4 exchanges with one surface atom, of which DFT followed the lowest if it came within about 0.6 eV of the hops. Every energy here is DFT's, but which sites a saddle joins, and the stability of each point in other directions, rest on that corrected potential. An exchange that DFT didn't follow can still end far below the adatom's lowest site.", "left_out": "The energies have no zero-point or thermal part, and no spin–orbit coupling. The cell is neutral, and the surface has no defects but those named."}, "known_errors": ["No measurement on a strained, capped, alloyed or partly covered metal was compared. Against 87 measured barriers on flat faces, mostly of metals, r²SCAN+rVV10's median error is 26% (0.08 eV), more often too high than too low, which misses our mark of 20%. Between cases that share an adatom or a substrate and differ by over 0.1 eV, it has the right order in 169 of 186 pairs, with a mean error of 47% of the mean difference. The measurements have errors too, and those of different laboratories sometimes differ severalfold. On the 67 that all three have, the median errors are 25% in r²SCAN+rVV10, 26% in PBEsol and 19% in RPBE.", "Against 26 measured adsorption energies of metal atoms, nearly all on metals, r²SCAN+rVV10's median error is 26% (0.53 eV; always guessing the measured median gives 15%), and it binds too strongly in 21. That misses our mark of 10%.", "A harder search from other starts, begun on another potential, was made for 24 random cases of this sort. It changed none of 31 barriers by over 0.03 eV, and 2 more had a value in only one of the searches. Rearranged structures are only met by chance, and it met one over 0.1 eV below the usual search's lowest in 1 of those cases. In one its lowest site was 1.6 eV (20%) higher.", "In 15 random cases on flat metals, two more layers with a finer k-mesh and more vacuum changed barriers by a mean of 0.01 eV (2% of their mean size) and at most 0.03 eV, and adsorption energies by a mean of 0.04 eV (1% or less of their mean size) and at most 0.14 eV. In 1 case the larger cell gave no barrier. In one more the two cells' lowest sites were unlike structures, 2.8 eV apart.", "In 11 random cases on flat metals, a wider cell changed barriers by a mean of 0.01 eV (3% of their mean size) and at most 0.07 eV, and adsorption energies by a mean of 0.04 eV (1% of their mean size) and at most 0.11 eV. In one more the two cells' lowest sites were unlike structures, 1.1 eV apart."], "meanings": "An adsorption energy is from the clean slab and the free atom, and is negative where the atom binds. A barrier for hopping is the highest saddle on the lowest route that was found from the adatom's lowest site to a copy of it, less that site's energy. A structure counts as rearranged, and not as a site, if an atom of the slab has left its place, or if the adatom lies over 2 Å below where it would touch the slab from above (by covalent radii).", "energies_eV": {"barrier for hopping, in the easiest direction": {"r²SCAN+rVV10": 0.235, "PBEsol": 0.352, "RPBE": 0.275}, "adsorption energy": {"r²SCAN+rVV10": -4.111, "PBEsol": -4.881, "RPBE": -3.614}}, "agreement_between_methods": ["The barrier for hopping spans 0.117 eV among these 3 methods, or 41% of their mean size.", "The adsorption energy spans 1.267 eV among these 3 methods, or 30% of their mean size.", "They agree on the sign of each energy that more than one of them gives."], "rates_per_second": {"about": "At 25, 100, 250 and 400 °C, for crossing one copy of that saddle from the site that its barrier counts from, by transition-state theory with no tunnelling or recrossing. Every method takes r²SCAN+rVV10's prefactors, which treat the adatom alone, on a held slab, as a quantum harmonic oscillator. The prefactors haven't been checked against measurements, and an error of 0.1 eV in a barrier changes a rate 49-fold at 25 °C and 5.6-fold at 400 °C.", "hopping, in the easiest direction": {"prefactor": "3.1e12, 3.1e12, 3.1e12, 3.1e12 (from vibrations of 3.4, 3.4 and 5.7 THz at the site, and 4.0 and 5.3 THz across the saddle)", "r²SCAN+rVV10": "3.3e8, 2.1e9, 1.7e10, 5.4e10", "PBEsol": "3.5e6, 5.5e7, 1.3e9, 7.2e9", "RPBE": "7.0e7, 6.0e8, 7.0e9, 2.7e10", "fastest_over_slowest": "95, 38, 13, 7.5"}}, "routes_in_r²SCAN+rVV10": {"barrier for hopping, in the easiest direction": "Routes of this height span the whole plane. On the corrected potential one of them has 2 moves, of 1.6 and 1.6 Å, and advances by (2.7, 0.0) Å."}, "sites_and_saddles_in_r²SCAN+rVV10": {"lowest site": {"place": "an hcp hollow (above an atom of the second layer)", "nearest_neighbours_A": "3 Ru at 2.41", "height_over_the_clean_slab's_outermost_atom_A": 1.74, "most_displaced_atom_of_the_slab": "Ru, by 0.12 Å", "adatom's_Bader_charge_e": 0.19, "adatom's_Hirshfeld_moment_muB": 2.27, "cell's_moment_muB": 4.73, "change_in_the_work_function_eV": -0.33, "atoms_around_the_adatom_A": "Co 0.00 0.00 0.00; Ru 1.47 -0.85 -1.71; Ru 0.00 1.70 -1.71; Ru -1.47 -0.85 -1.71; Ru 2.73 1.58 -1.73; Ru 0.00 -3.16 -1.73; Ru -2.74 1.58 -1.73; Ru 0.00 0.00 -3.76"}, "saddle of the hop": {"energy_over_the_lowest_site_eV": 0.235, "place": "0.2 Å from a bridge", "nearest_neighbours_A": "2 Ru at 2.36, 1 Ru at 2.80", "height_over_the_clean_slab's_outermost_atom_A": 1.84, "most_displaced_atom_of_the_slab": "Ru, by 0.12 Å", "adatom's_Bader_charge_e": 0.21, "adatom's_Hirshfeld_moment_muB": 2.28, "cell's_moment_muB": 4.31, "change_in_the_work_function_eV": -0.38, "adatom's_rough_share_of_the_motion_along_the_path": 0.96, "atoms_around_the_adatom_A": "Co 0.00 0.00 0.00; Ru 1.48 0.20 -1.82; Ru -1.48 0.20 -1.83; Ru -0.01 -2.15 -1.79; Ru -0.01 2.57 -1.81; Ru 2.73 -2.16 -1.83; Ru -2.74 -2.16 -1.83; Ru 0.00 1.00 -3.87; Ru 2.74 2.59 -1.84; Ru -2.75 2.59 -1.84"}, "other site 1": {"energy_over_the_lowest_site_eV": 0.194, "place": "an fcc hollow (above no atom of the second layer)", "nearest_neighbours_A": "3 Ru at 2.47", "height_over_the_clean_slab's_outermost_atom_A": 1.87, "most_displaced_atom_of_the_slab": "Ru, by 0.05 Å", "adatom's_Bader_charge_e": 0.22, "adatom's_Hirshfeld_moment_muB": 2.23, "cell's_moment_muB": 2.87, "change_in_the_work_function_eV": -0.39, "atoms_around_the_adatom_A": "Co 0.00 0.00 0.00; Ru 1.41 0.81 -1.85; Ru 0.00 -1.63 -1.85; Ru -1.41 0.81 -1.85; Ru 0.00 3.15 -1.86; Ru 2.73 -1.58 -1.86; Ru -2.73 -1.58 -1.86"}}, "clean_surface": {"work_function_eV": {"r²SCAN+rVV10": 5.08, "PBEsol": 5.12, "RPBE": 4.78}, "top_layer's_d_band_centre_from_the_Fermi_level_eV": {"r²SCAN+rVV10": {"Ru": -1.52}}}, "free_atom": {"moment_muB": {"r²SCAN+rVV10": 3.0, "PBEsol": 3.0, "RPBE": 3.0}}, "run_times": ["r²SCAN+rVV10 relaxation of a bulk metal in the DFT code (2 atoms): 12 s on 8 vCPUs (AMD EPYC).", "r²SCAN+rVV10 relaxation of a clean slab (64 atoms): 827 s on 16 vCPUs (AMD EPYC).", "search for sites and paths on the learned potential PET-OMat-S v1.0.0 (65 atoms): 120 s on 8 vCPUs (AMD EPYC).", "r²SCAN+rVV10 single points that steer the search in the DFT code, 3 runs (65 atoms): 213 to 2,286 s each on 16 vCPUs (AMD EPYC, Intel Xeon, Intel Xeon 6975P-C).", "search for sites and paths on the learned potential PET-OMat-S v1.0.0, corrected to the DFT points so far, 2 runs (65 atoms): 105 to 127 s each on 8 vCPUs (AMD EPYC).", "r²SCAN+rVV10 points that settle a minimum, and its search for lower states, in the DFT code, 2 runs (65 atoms): 730 to 1,514 s each on 16 vCPUs (AMD EPYC).", "r²SCAN+rVV10 points that settle a saddle, and its search for lower states, in the DFT code (65 atoms): 1,305 s on 16 vCPUs (AMD EPYC).", "r²SCAN+rVV10 single point of a clean slab, with the search for lower states, in the DFT code (64 atoms): 2,010 s on 16 vCPUs (Intel Xeon 6975P-C).", "r²SCAN+rVV10 states of a free atom in the DFT code (1 atoms): 152 s on 8 vCPUs (AMD EPYC).", "r²SCAN+rVV10 single points for the adatom's vibrations in the DFT code, 2 runs (65 atoms): 598 to 1,021 s each on 16 vCPUs (AMD EPYC).", "PBEsol relaxation of a bulk metal in the DFT code (2 atoms): 8 s on 8 vCPUs (AMD EPYC).", "PBEsol relaxation of a clean slab, 2 runs (64 atoms): 13 to 172 s each on 16 vCPUs (AMD EPYC).", "PBEsol single point of a clean slab, with the search for lower states, in the DFT code (64 atoms): 170 s on 16 vCPUs (AMD EPYC).", "PBEsol states of a free atom in the DFT code (1 atoms): 26 s on 8 vCPUs (AMD EPYC).", "PBEsol points that settle a minimum, and its search for lower states, in the DFT code, 2 runs (65 atoms): 251 to 451 s each on 16 vCPUs (AMD EPYC, Intel Xeon).", "PBEsol points that settle a saddle, and its search for lower states, in the DFT code (65 atoms): 880 s on 16 vCPUs (Intel Xeon).", "RPBE relaxation of a bulk metal in the DFT code (2 atoms): 8 s on 8 vCPUs (AMD EPYC).", "RPBE relaxation of a clean slab, 2 runs (64 atoms): 19 to 198 s each on 16 vCPUs (AMD EPYC).", "RPBE single point of a clean slab, with the search for lower states, in the DFT code (64 atoms): 254 s on 16 vCPUs (AMD EPYC).", "RPBE states of a free atom in the DFT code (1 atoms): 30 s on 8 vCPUs (AMD EPYC).", "RPBE points that settle a minimum, and its search for lower states, in the DFT code, 2 runs (65 atoms): 280 to 693 s each on 16 vCPUs (AMD EPYC, Intel Xeon).", "RPBE points that settle a saddle, and its search for lower states, in the DFT code (65 atoms): 330 s on 16 vCPUs (AMD EPYC)."]}